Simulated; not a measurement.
{"material": "amorphous Nd₂O₃ on GaN", "family": "amorphous insulators on GaN and silicon carbide", "design": {"channel": "GaN", "host": "Nd", "guest": null, "share": 0.5, "nitrogen": 0}, "what": "one periodic stack of amorphous Nd₂O₃ and GaN(0001), with two interfaces", "formula": "Ga120Nd40H18N120O69", "method": "Quenched from the melt with the learned potential PET-MAD, and partly relaxed in r²SCAN (our DFT code) with the channel's inner planes held. The barriers use this stack's line-up, HSE06 edges for the channel, and dielectric-dependent PBE0 edges for the vibrating glass. The channel is two mirrored halves, whose backs are capped with hydrogen and face each other across a gap.", "check_against_measurements": {"summary": "Barriers for holes were compared with 18 photoemission values from three groups, mostly of simple oxides on GaN. A change of insulator within one group's values was 0.63 eV off, against 1.03 eV for predicting no change, but among the metal oxides alone it was hardly better than predicting no change. Barriers for electrons failed the same check (1.6 eV off, no better than no change), and oxynitrides, the interface's own dipole and the other properties are unchecked.", "properties": {"barrier for holes": {"bar": "missed, with an error in a change of 0.63 eV, where 0.5 was allowed and predicting no change gives 1.03", "least_change_taken_as_resolved": "0.65 eV"}}, "failed": {"barrier for electrons": "an error in a change of 1.63 eV, against a bar of 0.50 and 1.60 for predicting no change"}}, "known_limit": "Against 12 measured cases on GaN and SiC, ten of this method's conduction edges were within about 0.8 eV, as often high as low. MgO's was about 3 eV too low, and that of an oxide of Al and Ti 1.5 eV too high. So a change in the barrier for electrons between insulators was no better than predicting none. Where our DFT code holds a lanthanide's 4f shell in the core, it uses pslibrary's PAW files with an added f projector. That projector was set by agreement with VASP, so a repeat in VASP isn't wholly independent.", "caveats": ["The learned potential treated Nd as La. DFT has Nd with its 4f shell in the core, so the edges leave out any 4f levels.", "By our own rule, a cell is partly crystallised if its cations' strongest Bragg peak is over half a perfect crystal's. Glassy ones have 0.15 to 0.4 of it, and some lie between.", "The hybrid's gaps of these glasses can miss those of real films by about 2 eV either way. Silica's is 9.9 eV against a measured 8.9 (Afanas'ev and Stesmans, 2000), and MgO's barriers on GaN are 2.3 eV for holes and 0.1 for electrons, against a measured 1.2 and 2.8 (Supardan and colleagues, 2019)."], "quench_ps": 13.8, "partly_crystallised": false, "strongest_bragg_peak_of_the_cations": 0.4, "barriers_ev": {"electrons": 1.69, "holes": 0.109}, "r2scan_gap_at_one_k_point_ev": 1.634, "largest_force_left_ev_angstrom": 0.465, "structure_from_learned_potential": {"lattice_angstrom": [[9.567, 5.524, 0.0], [-9.567, 5.524, 0.0], [0.0, 0.0, 49.57]], "sites_fractional": [["Ga", 0.0032, 0.4992, 0.5642], ["Ga", 0.1707, 0.8331, 0.558], ["Ga", 0.0069, 0.9997, 0.5686], ["Ga", 0.1666, 0.3319, 0.5679], ["Ga", 0.3434, 0.6739, 0.5673], ["Ga", 0.3342, 0.1742, 0.5668], ["Ga", 0.5001, 0.501, 0.5574], ["Ga", 0.6724, 0.8383, 0.5693], ["Ga", 0.5066, 0.0038, 0.5686], ["Ga", 0.6702, 0.3425, 0.5675], ["Ga", 0.834, 0.6654, 0.5566], ["Ga", 0.8408, 0.1687, 0.5668], ["N", 0.1738, 0.6678, 0.5524], ["N", 0.3369, 0.0043, 0.5543], ["N", 0.1673, 0.1676, 0.5532], ["N", 0.3331, 0.502, 0.5533], ["N", 0.5073, 0.8393, 0.5537], ["N", 0.5031, 0.3352, 0.552], ["N", 0.6685, 0.6697, 0.5524], ["N", 0.8393, 0.9984, 0.5542], ["N", 0.6705, 0.1732, 0.5548], ["N", 0.8361, 0.5003, 0.5513], ["N", 0.0023, 0.8327, 0.552], ["N", 0.0047, 0.3345, 0.5524], ["Ga", 0.1677, 0.6648, 0.5126], ["Ga", 0.3372, 0.0033, 0.5133], ["Ga", 0.1664, 0.1671, 0.5142], ["Ga", 0.3297, 0.4995, 0.513], ["Ga", 0.5013, 0.8347, 0.5144], ["Ga", 0.5006, 0.3313, 0.5125], ["Ga", 0.6661, 0.6694, 0.5117], ["Ga", 0.8341, 1.0, 0.5147], ["Ga", 0.6677, 0.1672, 0.5147], ["Ga", 0.8332, 0.4969, 0.512], ["Ga", 0.0012, 0.8364, 0.5116], ["Ga", 0.0003, 0.3319, 0.5136], ["N", 0.0, 0.5, 0.5007], ["N", 0.1667, 0.8333, 0.5007], ["N", 0.0, 0.0, 0.5007], ["N", 0.1667, 0.3333, 0.5007], ["N", 0.3333, 0.6667, 0.5007], ["N", 0.3333, 0.1667, 0.5007], ["N", 0.5, 0.5, 0.5007], ["N", 0.6667, 0.8333, 0.5007], ["N", 0.5, 0.0, 0.5007], ["N", 0.6667, 0.3333, 0.5007], ["N", 0.8333, 0.6667, 0.5007], ["N", 0.8333, 0.1667, 0.5007], ["Ga", 0.0, 0.5, 0.4612], ["Ga", 0.1667, 0.8333, 0.4612], ["Ga", 0.0, 0.0, 0.4612], ["Ga", 0.1667, 0.3333, 0.4612], ["Ga", 0.3333, 0.6667, 0.4612], ["Ga", 0.3333, 0.1667, 0.4612], ["Ga", 0.5, 0.5, 0.4612], ["Ga", 0.6667, 0.8333, 0.4612], ["Ga", 0.5, 0.0, 0.4612], ["Ga", 0.6667, 0.3333, 0.4612], ["Ga", 0.8333, 0.6667, 0.4612], ["Ga", 0.8333, 0.1667, 0.4612], ["N", 0.1667, 0.6667, 0.4483], ["N", 0.3333, 1.0, 0.4483], ["N", 0.1667, 0.1667, 0.4483], ["N", 0.3333, 0.5, 0.4483], ["N", 0.5, 0.8333, 0.4483], ["N", 0.5, 0.3333, 0.4483], ["N", 0.6667, 0.6667, 0.4483], ["N", 0.8333, 1.0, 0.4483], ["N", 0.6667, 0.1667, 0.4483], ["N", 0.8333, 0.5, 0.4483], ["N", 0.0, 0.8333, 0.4483], ["N", 1.0, 0.3333, 0.4483], ["Ga", 0.1667, 0.6667, 0.4088], ["Ga", 0.3333, 1.0, 0.4088], ["Ga", 0.1667, 0.1667, 0.4088], ["Ga", 0.3333, 0.5, 0.4088], ["Ga", 0.5, 0.8333, 0.4088], ["Ga", 0.5, 0.3333, 0.4088], ["Ga", 0.6667, 0.6667, 0.4088], ["Ga", 0.8333, 1.0, 0.4088], ["Ga", 0.6667, 0.1667, 0.4088], ["Ga", 0.8333, 0.5, 0.4088], ["Ga", 0.0, 0.8333, 0.4088], ["Ga", 1.0, 0.3333, 0.4088], ["N", 0.0, 0.5, 0.3959], ["N", 0.1667, 0.8333, 0.3959], ["N", 0.0, 0.0, 0.3959], ["N", 0.1667, 0.3333, 0.3959], ["N", 0.3333, 0.6667, 0.3959], ["N", 0.3333, 0.1667, 0.3959], ["N", 0.5, 0.5, 0.3959], ["N", 0.6667, 0.8333, 0.3959], ["N", 0.5, 0.0, 0.3959], ["N", 0.6667, 0.3333, 0.3959], ["N", 0.8333, 0.6667, 0.3959], ["N", 0.8333, 0.1667, 0.3959], ["Ga", 0.0, 0.5, 0.3564], ["Ga", 0.1667, 0.8333, 0.3564], ["Ga", 0.0, 0.0, 0.3564], ["Ga", 0.1667, 0.3333, 0.3564], ["Ga", 0.3333, 0.6667, 0.3564], ["Ga", 0.3333, 0.1667, 0.3564], ["Ga", 0.5, 0.5, 0.3564], ["Ga", 0.6667, 0.8333, 0.3564], ["Ga", 0.5, 0.0, 0.3564], ["Ga", 0.6667, 0.3333, 0.3564], ["Ga", 0.8333, 0.6667, 0.3564], ["Ga", 0.8333, 0.1667, 0.3564], ["N", 0.1667, 0.6667, 0.3435], ["N", 0.3333, 1.0, 0.3435], ["N", 0.1667, 0.1667, 0.3435], ["N", 0.3333, 0.5, 0.3435], ["N", 0.5, 0.8333, 0.3435], ["N", 0.5, 0.3333, 0.3435], ["N", 0.6667, 0.6667, 0.3435], ["N", 0.8333, 1.0, 0.3435], ["N", 0.6667, 0.1667, 0.3435], ["N", 0.8333, 0.5, 0.3435], ["N", 0.0, 0.8333, 0.3435], ["N", 1.0, 0.3333, 0.3435], ["H", 0.3333, 1.0, 0.323], ["H", 0.1667, 0.1667, 0.323], ["H", 0.3333, 0.5, 0.323], ["H", 0.5, 0.8333, 0.323], ["H", 0.6667, 0.6667, 0.323], ["H", 0.6667, 0.1667, 0.323], ["H", 0.8333, 0.5, 0.323], ["H", 0.0, 0.8333, 0.323], ["H", 1.0, 0.3333, 0.323], ["Ga", 0.0033, 0.4978, 0.9991], ["Ga", 0.1685, 0.8285, 0.9985], ["Ga", 0.0089, 0.9938, 0.9989], ["Ga", 0.1605, 0.3281, 0.9997], ["Ga", 0.3369, 0.6663, 0.9995], ["Ga", 0.3326, 0.1653, 0.0098], ["Ga", 0.4946, 0.4989, 0.9974], ["Ga", 0.6717, 0.8396, 0.9967], ["Ga", 0.5003, 0.0106, 0.9988], ["Ga", 0.6678, 0.334, 0.011], ["Ga", 0.83, 0.6569, 0.9986], ["Ga", 0.8333, 0.1706, 0.0005], ["N", 0.1691, 0.6644, 0.0126], ["N", 0.3305, 0.997, 0.0141], ["N", 0.1659, 0.1651, 0.0142], ["N", 0.3303, 0.4952, 0.0127], ["N", 0.5049, 0.8418, 0.011], ["N", 0.4999, 0.3356, 0.0136], ["N", 0.6645, 0.6663, 0.0108], ["N", 0.8409, 0.0027, 0.0112], ["N", 0.6658, 0.1655, 0.0148], ["N", 0.8366, 0.4988, 0.0145], ["N", 0.9984, 0.8235, 0.012], ["N", 0.9989, 0.3327, 0.0137], ["Ga", 0.1673, 0.6662, 0.0519], ["Ga", 0.3327, 0.9961, 0.0536], ["Ga", 0.1631, 0.1665, 0.0537], ["Ga", 0.3327, 0.4996, 0.0519], ["Ga", 0.5012, 0.834, 0.0512], ["Ga", 0.4996, 0.3362, 0.0547], ["Ga", 0.6667, 0.6675, 0.051], ["Ga", 0.8341, 0.9995, 0.0514], ["Ga", 0.6667, 0.1631, 0.0541], ["Ga", 0.838, 0.504, 0.0538], ["Ga", 0.0001, 0.8321, 0.0517], ["Ga", 1.0, 0.3338, 0.0525], ["N", 0.0, 0.5, 0.0653], ["N", 0.1667, 0.8333, 0.0653], ["N", 0.0, 0.0, 0.0653], ["N", 0.1667, 0.3333, 0.0653], ["N", 0.3333, 0.6667, 0.0653], ["N", 0.3333, 0.1667, 0.0653], ["N", 0.5, 0.5, 0.0653], ["N", 0.6667, 0.8333, 0.0653], ["N", 0.5, 0.0, 0.0653], ["N", 0.6667, 0.3333, 0.0653], ["N", 0.8333, 0.6667, 0.0653], ["N", 0.8333, 0.1667, 0.0653], ["Ga", 0.0, 0.5, 0.1048], ["Ga", 0.1667, 0.8333, 0.1048], ["Ga", 0.0, 0.0, 0.1048], ["Ga", 0.1667, 0.3333, 0.1048], ["Ga", 0.3333, 0.6667, 0.1048], ["Ga", 0.3333, 0.1667, 0.1048], ["Ga", 0.5, 0.5, 0.1048], ["Ga", 0.6667, 0.8333, 0.1048], ["Ga", 0.5, 0.0, 0.1048], ["Ga", 0.6667, 0.3333, 0.1048], ["Ga", 0.8333, 0.6667, 0.1048], ["Ga", 0.8333, 0.1667, 0.1048], ["N", 0.1667, 0.6667, 0.1177], ["N", 0.3333, 1.0, 0.1177], ["N", 0.1667, 0.1667, 0.1177], ["N", 0.3333, 0.5, 0.1177], ["N", 0.5, 0.8333, 0.1177], ["N", 0.5, 0.3333, 0.1177], ["N", 0.6667, 0.6667, 0.1177], ["N", 0.8333, 1.0, 0.1177], ["N", 0.6667, 0.1667, 0.1177], ["N", 0.8333, 0.5, 0.1177], ["N", 0.0, 0.8333, 0.1177], ["N", 1.0, 0.3333, 0.1177], ["Ga", 0.1667, 0.6667, 0.1572], ["Ga", 0.3333, 1.0, 0.1572], ["Ga", 0.1667, 0.1667, 0.1572], ["Ga", 0.3333, 0.5, 0.1572], ["Ga", 0.5, 0.8333, 0.1572], ["Ga", 0.5, 0.3333, 0.1572], ["Ga", 0.6667, 0.6667, 0.1572], ["Ga", 0.8333, 1.0, 0.1572], ["Ga", 0.6667, 0.1667, 0.1572], ["Ga", 0.8333, 0.5, 0.1572], ["Ga", 0.0, 0.8333, 0.1572], ["Ga", 1.0, 0.3333, 0.1572], ["N", 0.0, 0.5, 0.1701], ["N", 0.1667, 0.8333, 0.1701], ["N", 0.0, 0.0, 0.1701], ["N", 0.1667, 0.3333, 0.1701], ["N", 0.3333, 0.6667, 0.1701], ["N", 0.3333, 0.1667, 0.1701], ["N", 0.5, 0.5, 0.1701], ["N", 0.6667, 0.8333, 0.1701], ["N", 0.5, 0.0, 0.1701], ["N", 0.6667, 0.3333, 0.1701], ["N", 0.8333, 0.6667, 0.1701], ["N", 0.8333, 0.1667, 0.1701], ["Ga", 0.0, 0.5, 0.2096], ["Ga", 0.1667, 0.8333, 0.2096], ["Ga", 0.0, 0.0, 0.2096], ["Ga", 0.1667, 0.3333, 0.2096], ["Ga", 0.3333, 0.6667, 0.2096], ["Ga", 0.3333, 0.1667, 0.2096], ["Ga", 0.5, 0.5, 0.2096], ["Ga", 0.6667, 0.8333, 0.2096], ["Ga", 0.5, 0.0, 0.2096], ["Ga", 0.6667, 0.3333, 0.2096], ["Ga", 0.8333, 0.6667, 0.2096], ["Ga", 0.8333, 0.1667, 0.2096], ["N", 0.1667, 0.6667, 0.2225], ["N", 0.3333, 1.0, 0.2225], ["N", 0.1667, 0.1667, 0.2225], ["N", 0.3333, 0.5, 0.2225], ["N", 0.5, 0.8333, 0.2225], ["N", 0.5, 0.3333, 0.2225], ["N", 0.6667, 0.6667, 0.2225], ["N", 0.8333, 1.0, 0.2225], ["N", 0.6667, 0.1667, 0.2225], ["N", 0.8333, 0.5, 0.2225], ["N", 0.0, 0.8333, 0.2225], ["N", 1.0, 0.3333, 0.2225], ["H", 0.3333, 1.0, 0.2431], ["H", 0.1667, 0.1667, 0.2431], ["H", 0.3333, 0.5, 0.2431], ["H", 0.5, 0.8333, 0.2431], ["H", 0.6667, 0.6667, 0.2431], ["H", 0.6667, 0.1667, 0.2431], ["H", 0.8333, 0.5, 0.2431], ["H", 0.0, 0.8333, 0.2431], ["H", 1.0, 0.3333, 0.2431], ["Nd", 0.0269, 0.5978, 0.7403], ["O", 0.479, 0.4729, 0.9609], ["O", 0.1318, 0.3408, 0.6642], ["Nd", 0.012, 0.1336, 0.6332], ["O", 0.5301, 0.2698, 0.9202], ["O", 0.5021, 0.0035, 0.6056], ["O", 0.7656, 0.7666, 0.7054], ["O", 0.5686, 0.9672, 0.899], ["O", 0.982, 0.7025, 0.6975], ["O", 0.4905, 0.8422, 0.8464], ["Nd", 0.8883, 0.8861, 0.8097], ["Nd", 0.0085, 0.9127, 0.7046], ["O", 0.1574, 0.0393, 0.6643], ["O", 0.708, 0.5765, 0.6489], ["Nd", 0.7076, 0.3985, 0.8179], ["O", 0.5106, 0.4272, 0.7983], ["Nd", 0.3133, 0.47, 0.6974], ["Nd", 0.4978, 0.402, 0.6319], ["O", 0.6643, 0.8093, 0.605], ["O", 0.8194, 0.1283, 0.6578], ["O", 0.8864, 0.4346, 0.6533], ["O", 0.3576, 0.203, 0.6026], ["Nd", 0.0342, 0.3095, 0.816], ["O", 0.2949, 0.9497, 0.9111], ["Nd", 0.712, 0.22, 0.6301], ["Nd", 0.904, 0.6174, 0.6269], ["O", 0.8963, 0.681, 0.8156], ["O", 0.2513, 0.2564, 0.7224], ["O", 0.8872, 0.865, 0.8567], ["Nd", 0.8979, 0.663, 0.8669], ["O", 0.9039, 0.1729, 0.7268], ["O", 0.824, 0.4141, 0.7197], ["Nd", 0.6369, 0.0164, 0.8108], ["O", 0.8811, 0.0785, 0.8977], ["O", 0.2077, 0.7551, 0.7709], ["Nd", 0.3156, 0.2084, 0.813], ["O", 0.5061, 0.2234, 0.6486], ["O", 0.484, 0.578, 0.9018], ["Nd", 0.2559, 0.6001, 0.8673], ["O", 0.2362, 0.5531, 0.82], ["Nd", 0.2806, 0.4669, 0.9353], ["O", 0.2314, 0.3455, 0.785], ["Nd", 0.4782, 0.3635, 0.886], ["O", 0.8051, 0.1788, 0.9641], ["Nd", 0.065, 0.1647, 0.7555], ["Nd", 0.0368, 0.6655, 0.9332], ["Nd", 0.0818, 0.1163, 0.8725], ["O", 0.8669, 0.1452, 0.7858], ["O", 0.5153, 0.2008, 0.7295], ["Nd", 0.6727, 0.6593, 0.9368], ["O", 0.2283, 0.6367, 0.9122], ["O", 0.1394, 0.7427, 0.6386], ["Nd", 0.4252, 0.8627, 0.937], ["O", 0.0988, 0.3341, 0.8636], ["O", 0.36, 0.6625, 0.9631], ["Nd", 0.7299, 0.5479, 0.6931], ["O", 0.868, 0.718, 0.9099], ["O", 0.8034, 0.0648, 0.8424], ["O", 0.35, 0.6749, 0.6038], ["O", 0.4753, 0.4081, 0.6827], ["O", 0.1283, 0.2925, 0.9638], ["Nd", 0.9319, 0.3133, 0.6892], ["Nd", 0.426, 0.5835, 0.7926], ["Nd", 0.4469, 0.3421, 0.7514], ["O", 0.8602, 0.419, 0.9081], ["Nd", 0.6876, 0.8338, 0.7449], ["O", 0.2858, 0.1191, 0.7713], ["O", 0.9339, 0.9211, 0.7535], ["O", 0.658, 0.8031, 0.7938], ["O", 0.2372, 0.2318, 0.911], ["O", 0.6183, 0.1798, 0.8487], ["Nd", 0.2838, 0.9968, 0.6277], ["O", 0.0426, 0.9756, 0.6035], ["Nd", 0.2973, 0.1003, 0.941], ["O", 0.403, 0.9473, 0.6625], ["Nd", 0.0894, 0.6505, 0.8101], ["O", 0.8075, 0.5991, 0.963], ["O", 0.9153, 0.4253, 0.8384], ["Nd", 0.5216, 0.832, 0.6347], ["O", 0.0534, 0.9996, 0.9629], ["Nd", 0.4108, 0.9914, 0.8697], ["O", 0.6834, 0.3983, 0.6029], ["O", 0.8553, 0.1686, 0.6031], ["Nd", 0.1626, 0.514, 0.63], ["Nd", 0.3832, 0.1504, 0.6899], ["O", 0.9841, 0.4893, 0.9627], ["O", 0.1597, 0.736, 0.8558], ["Nd", 0.8286, 0.2568, 0.874], ["Nd", 0.7333, 0.3285, 0.9454], ["O", 0.5832, 0.9682, 0.7551], ["O", 0.6992, 0.8578, 0.9593], ["O", 0.4875, 0.5824, 0.7462], ["O", 0.1442, 0.5369, 0.7104], ["Nd", 0.372, 0.9782, 0.755], ["O", 0.3246, 0.1607, 0.8587], ["O", 0.0825, 0.1121, 0.8221], ["O", 0.998, 0.5142, 0.5999], ["O", 0.6725, 0.487, 0.858], ["Nd", 0.9232, 0.0853, 0.9434], ["Nd", 0.6865, 0.8807, 0.874], ["O", 0.5923, 0.1921, 0.7898], ["O", 0.2028, 0.8382, 0.9622], ["O", 0.2395, 0.9288, 0.715], ["O", 0.9351, 0.4524, 0.778], ["Nd", 0.7514, 0.2273, 0.7531], ["Nd", 0.222, 0.7572, 0.6823], ["O", 0.495, 0.0685, 0.9639], ["O", 0.3563, 0.6466, 0.6627], ["O", 0.1697, 0.3349, 0.6047]]}, "structure_after_r2scan": {"lattice_angstrom": [[9.567, 5.524, 0.0], [-9.567, 5.524, 0.0], [0.0, 0.0, 49.57]], "sites_fractional": [["Ga", 0.0012, 0.4992, 0.5642], ["Ga", 0.168, 0.8307, 0.5593], ["Ga", 0.004, 0.9994, 0.5696], ["Ga", 0.1629, 0.3297, 0.5691], ["Ga", 0.3377, 0.6715, 0.5679], ["Ga", 0.3313, 0.1718, 0.5684], ["Ga", 0.4987, 0.5, 0.5594], ["Ga", 0.6675, 0.8374, 0.5706], ["Ga", 0.5021, 0.0012, 0.5696], ["Ga", 0.6676, 0.3394, 0.5685], ["Ga", 0.8327, 0.6642, 0.5581], ["Ga", 0.8372, 0.1673, 0.5676], ["N", 0.1716, 0.6671, 0.5517], ["N", 0.334, 0.0028, 0.5545], ["N", 0.1654, 0.1668, 0.5538], ["N", 0.3313, 0.5001, 0.554], ["N", 0.5028, 0.837, 0.554], ["N", 0.5007, 0.3338, 0.5528], ["N", 0.667, 0.6693, 0.5531], ["N", 0.8359, 0.997, 0.5547], ["N", 0.667, 0.1704, 0.5551], ["N", 0.8319, 0.498, 0.5515], ["N", 0.0004, 0.8323, 0.5525], ["N", 0.0019, 0.3332, 0.5528], ["Ga", 0.1678, 0.6653, 0.5127], ["Ga", 0.3366, 0.003, 0.5141], ["Ga", 0.1662, 0.1671, 0.5149], ["Ga", 0.3298, 0.4993, 0.5138], ["Ga", 0.5008, 0.8346, 0.515], ["Ga", 0.5003, 0.3314, 0.5134], ["Ga", 0.6658, 0.6692, 0.5126], ["Ga", 0.8336, 0.9997, 0.5153], ["Ga", 0.6671, 0.1668, 0.5153], ["Ga", 0.8326, 0.4969, 0.5126], ["Ga", 0.0009, 0.8361, 0.5123], ["Ga", 0.0, 0.3316, 0.5141], ["N", 0.0, 0.5, 0.5007], ["N", 0.1667, 0.8333, 0.5007], ["N", 0.0, 0.0, 0.5007], ["N", 0.1667, 0.3333, 0.5007], ["N", 0.3333, 0.6667, 0.5007], ["N", 0.3333, 0.1667, 0.5007], ["N", 0.5, 0.5, 0.5007], ["N", 0.6667, 0.8333, 0.5007], ["N", 0.5, 0.0, 0.5007], ["N", 0.6667, 0.3333, 0.5007], ["N", 0.8333, 0.6667, 0.5007], ["N", 0.8333, 0.1667, 0.5007], ["Ga", 0.0, 0.5, 0.4612], ["Ga", 0.1667, 0.8333, 0.4612], ["Ga", 0.0, 0.0, 0.4612], ["Ga", 0.1667, 0.3333, 0.4612], ["Ga", 0.3333, 0.6667, 0.4612], ["Ga", 0.3333, 0.1667, 0.4612], ["Ga", 0.5, 0.5, 0.4612], ["Ga", 0.6667, 0.8333, 0.4612], ["Ga", 0.5, 0.0, 0.4612], ["Ga", 0.6667, 0.3333, 0.4612], ["Ga", 0.8333, 0.6667, 0.4612], ["Ga", 0.8333, 0.1667, 0.4612], ["N", 0.1667, 0.6667, 0.4483], ["N", 0.3333, 1.0, 0.4483], ["N", 0.1667, 0.1667, 0.4483], ["N", 0.3333, 0.5, 0.4483], ["N", 0.5, 0.8333, 0.4483], ["N", 0.5, 0.3333, 0.4483], ["N", 0.6667, 0.6667, 0.4483], ["N", 0.8333, 1.0, 0.4483], ["N", 0.6667, 0.1667, 0.4483], ["N", 0.8333, 0.5, 0.4483], ["N", 0.0, 0.8333, 0.4483], ["N", 1.0, 0.3333, 0.4483], ["Ga", 0.1667, 0.6667, 0.4088], ["Ga", 0.3333, 1.0, 0.4088], ["Ga", 0.1667, 0.1667, 0.4088], ["Ga", 0.3333, 0.5, 0.4088], ["Ga", 0.5, 0.8333, 0.4088], ["Ga", 0.5, 0.3333, 0.4088], ["Ga", 0.6667, 0.6667, 0.4088], ["Ga", 0.8333, 1.0, 0.4088], ["Ga", 0.6667, 0.1667, 0.4088], ["Ga", 0.8333, 0.5, 0.4088], ["Ga", 0.0, 0.8333, 0.4088], ["Ga", 1.0, 0.3333, 0.4088], ["N", 0.0, 0.5, 0.3959], ["N", 0.1667, 0.8333, 0.3959], ["N", 0.0, 0.0, 0.3959], ["N", 0.1667, 0.3333, 0.3959], ["N", 0.3333, 0.6667, 0.3959], ["N", 0.3333, 0.1667, 0.3959], ["N", 0.5, 0.5, 0.3959], ["N", 0.6667, 0.8333, 0.3959], ["N", 0.5, 0.0, 0.3959], ["N", 0.6667, 0.3333, 0.3959], ["N", 0.8333, 0.6667, 0.3959], ["N", 0.8333, 0.1667, 0.3959], ["Ga", 0.0, 0.5, 0.3564], ["Ga", 0.1667, 0.8333, 0.3564], ["Ga", 0.0, 0.0, 0.3564], ["Ga", 0.1667, 0.3333, 0.3564], ["Ga", 0.3333, 0.6667, 0.3564], ["Ga", 0.3333, 0.1667, 0.3564], ["Ga", 0.5, 0.5, 0.3564], ["Ga", 0.6667, 0.8333, 0.3564], ["Ga", 0.5, 0.0, 0.3564], ["Ga", 0.6667, 0.3333, 0.3564], ["Ga", 0.8333, 0.6667, 0.3564], ["Ga", 0.8333, 0.1667, 0.3564], ["N", 0.1667, 0.6667, 0.3435], ["N", 0.3333, 1.0, 0.3435], ["N", 0.1667, 0.1667, 0.3435], ["N", 0.3333, 0.5, 0.3435], ["N", 0.5, 0.8333, 0.3435], ["N", 0.5, 0.3333, 0.3435], ["N", 0.6667, 0.6667, 0.3435], ["N", 0.8333, 1.0, 0.3435], ["N", 0.6667, 0.1667, 0.3435], ["N", 0.8333, 0.5, 0.3435], ["N", 0.0, 0.8333, 0.3435], ["N", 1.0, 0.3333, 0.3435], ["H", 0.3333, 1.0, 0.323], ["H", 0.1667, 0.1667, 0.323], ["H", 0.3333, 0.5, 0.323], ["H", 0.5, 0.8333, 0.323], ["H", 0.6667, 0.6667, 0.323], ["H", 0.6667, 0.1667, 0.323], ["H", 0.8333, 0.5, 0.323], ["H", 0.0, 0.8333, 0.323], ["H", 1.0, 0.3333, 0.323], ["Ga", 0.0034, 0.4997, 0.9987], ["Ga", 0.1657, 0.828, 0.9972], ["Ga", 0.0054, 0.9941, 0.9983], ["Ga", 0.1632, 0.3332, 0.9993], ["Ga", 0.3369, 0.6687, 0.9986], ["Ga", 0.3318, 0.1662, 0.0088], ["Ga", 0.4953, 0.501, 0.9977], ["Ga", 0.6716, 0.8377, 0.9958], ["Ga", 0.5003, 0.0125, 0.9984], ["Ga", 0.6715, 0.3462, 0.0049], ["Ga", 0.8204, 0.6454, 0.9997], ["Ga", 0.8331, 0.1713, 0.999], ["N", 0.1697, 0.6667, 0.0124], ["N", 0.3287, 0.9971, 0.0137], ["N", 0.1651, 0.1667, 0.0139], ["N", 0.3311, 0.4992, 0.0128], ["N", 0.5058, 0.8435, 0.0106], ["N", 0.4991, 0.3366, 0.0132], ["N", 0.6629, 0.6674, 0.0117], ["N", 0.8385, 0.0029, 0.0109], ["N", 0.6668, 0.1738, 0.0129], ["N", 0.8418, 0.4992, 0.016], ["N", 0.9936, 0.8211, 0.0109], ["N", 0.9991, 0.3335, 0.0132], ["Ga", 0.167, 0.6662, 0.0514], ["Ga", 0.3324, 0.9963, 0.053], ["Ga", 0.1633, 0.167, 0.0531], ["Ga", 0.3327, 0.5002, 0.0517], ["Ga", 0.5016, 0.8343, 0.0507], ["Ga", 0.5011, 0.3363, 0.0536], ["Ga", 0.6664, 0.668, 0.0512], ["Ga", 0.8335, 0.9997, 0.0508], ["Ga", 0.6671, 0.1663, 0.0523], ["Ga", 0.8367, 0.5017, 0.0539], ["Ga", 0.9993, 0.8311, 0.0509], ["Ga", 0.9996, 0.334, 0.0519], ["N", 0.0, 0.5, 0.0653], ["N", 0.1667, 0.8333, 0.0653], ["N", 0.0, 0.0, 0.0653], ["N", 0.1667, 0.3333, 0.0653], ["N", 0.3333, 0.6667, 0.0653], ["N", 0.3333, 0.1667, 0.0653], ["N", 0.5, 0.5, 0.0653], ["N", 0.6667, 0.8333, 0.0653], ["N", 0.5, 0.0, 0.0653], ["N", 0.6667, 0.3333, 0.0653], ["N", 0.8333, 0.6667, 0.0653], ["N", 0.8333, 0.1667, 0.0653], ["Ga", 0.0, 0.5, 0.1048], ["Ga", 0.1667, 0.8333, 0.1048], ["Ga", 0.0, 0.0, 0.1048], ["Ga", 0.1667, 0.3333, 0.1048], ["Ga", 0.3333, 0.6667, 0.1048], ["Ga", 0.3333, 0.1667, 0.1048], ["Ga", 0.5, 0.5, 0.1048], ["Ga", 0.6667, 0.8333, 0.1048], ["Ga", 0.5, 0.0, 0.1048], ["Ga", 0.6667, 0.3333, 0.1048], ["Ga", 0.8333, 0.6667, 0.1048], ["Ga", 0.8333, 0.1667, 0.1048], ["N", 0.1667, 0.6667, 0.1177], ["N", 0.3333, 1.0, 0.1177], ["N", 0.1667, 0.1667, 0.1177], ["N", 0.3333, 0.5, 0.1177], ["N", 0.5, 0.8333, 0.1177], ["N", 0.5, 0.3333, 0.1177], ["N", 0.6667, 0.6667, 0.1177], ["N", 0.8333, 1.0, 0.1177], ["N", 0.6667, 0.1667, 0.1177], ["N", 0.8333, 0.5, 0.1177], ["N", 0.0, 0.8333, 0.1177], ["N", 1.0, 0.3333, 0.1177], ["Ga", 0.1667, 0.6667, 0.1572], ["Ga", 0.3333, 1.0, 0.1572], ["Ga", 0.1667, 0.1667, 0.1572], ["Ga", 0.3333, 0.5, 0.1572], ["Ga", 0.5, 0.8333, 0.1572], ["Ga", 0.5, 0.3333, 0.1572], ["Ga", 0.6667, 0.6667, 0.1572], ["Ga", 0.8333, 1.0, 0.1572], ["Ga", 0.6667, 0.1667, 0.1572], ["Ga", 0.8333, 0.5, 0.1572], ["Ga", 0.0, 0.8333, 0.1572], ["Ga", 1.0, 0.3333, 0.1572], ["N", 0.0, 0.5, 0.1701], ["N", 0.1667, 0.8333, 0.1701], ["N", 0.0, 0.0, 0.1701], ["N", 0.1667, 0.3333, 0.1701], ["N", 0.3333, 0.6667, 0.1701], ["N", 0.3333, 0.1667, 0.1701], ["N", 0.5, 0.5, 0.1701], ["N", 0.6667, 0.8333, 0.1701], ["N", 0.5, 0.0, 0.1701], ["N", 0.6667, 0.3333, 0.1701], ["N", 0.8333, 0.6667, 0.1701], ["N", 0.8333, 0.1667, 0.1701], ["Ga", 0.0, 0.5, 0.2096], ["Ga", 0.1667, 0.8333, 0.2096], ["Ga", 0.0, 0.0, 0.2096], ["Ga", 0.1667, 0.3333, 0.2096], ["Ga", 0.3333, 0.6667, 0.2096], ["Ga", 0.3333, 0.1667, 0.2096], ["Ga", 0.5, 0.5, 0.2096], ["Ga", 0.6667, 0.8333, 0.2096], ["Ga", 0.5, 0.0, 0.2096], ["Ga", 0.6667, 0.3333, 0.2096], ["Ga", 0.8333, 0.6667, 0.2096], ["Ga", 0.8333, 0.1667, 0.2096], ["N", 0.1667, 0.6667, 0.2225], ["N", 0.3333, 1.0, 0.2225], ["N", 0.1667, 0.1667, 0.2225], ["N", 0.3333, 0.5, 0.2225], ["N", 0.5, 0.8333, 0.2225], ["N", 0.5, 0.3333, 0.2225], ["N", 0.6667, 0.6667, 0.2225], ["N", 0.8333, 1.0, 0.2225], ["N", 0.6667, 0.1667, 0.2225], ["N", 0.8333, 0.5, 0.2225], ["N", 0.0, 0.8333, 0.2225], ["N", 1.0, 0.3333, 0.2225], ["H", 0.3333, 1.0, 0.2431], ["H", 0.1667, 0.1667, 0.2431], ["H", 0.3333, 0.5, 0.2431], ["H", 0.5, 0.8333, 0.2431], ["H", 0.6667, 0.6667, 0.2431], ["H", 0.6667, 0.1667, 0.2431], ["H", 0.8333, 0.5, 0.2431], ["H", 0.0, 0.8333, 0.2431], ["H", 1.0, 0.3333, 0.2431], ["Nd", 0.9978, 0.5763, 0.739], ["O", 0.4672, 0.4819, 0.9615], ["O", 0.1112, 0.3259, 0.6643], ["Nd", 0.997, 0.1296, 0.6346], ["O", 0.5222, 0.2708, 0.9215], ["O", 0.4925, 0.9996, 0.6064], ["O", 0.7472, 0.7561, 0.7078], ["O", 0.5794, 0.9902, 0.8994], ["O", 0.9615, 0.6864, 0.7002], ["O", 0.4564, 0.8161, 0.8516], ["Nd", 0.862, 0.8723, 0.8152], ["Nd", 0.9904, 0.8981, 0.7073], ["O", 0.1453, 0.0361, 0.6651], ["O", 0.6972, 0.5588, 0.6516], ["Nd", 0.6876, 0.3709, 0.8176], ["O", 0.4856, 0.4039, 0.8005], ["Nd", 0.2819, 0.4465, 0.6961], ["Nd", 0.4915, 0.3829, 0.6354], ["O", 0.6444, 0.8054, 0.6059], ["O", 0.8033, 0.1166, 0.6587], ["O", 0.8922, 0.4182, 0.6502], ["O", 0.3507, 0.1971, 0.6041], ["Nd", 0.0299, 0.2973, 0.8164], ["O", 0.2936, 0.9365, 0.9107], ["Nd", 0.6963, 0.2019, 0.6315], ["Nd", 0.8893, 0.5962, 0.6293], ["O", 0.8728, 0.6694, 0.8183], ["O", 0.2202, 0.24, 0.7229], ["O", 0.8702, 0.8461, 0.8617], ["Nd", 0.8782, 0.6413, 0.8675], ["O", 0.8831, 0.1787, 0.728], ["O", 0.7937, 0.3959, 0.7166], ["Nd", 0.629, 0.008, 0.8087], ["O", 0.8751, 0.0721, 0.8973], ["O", 0.1644, 0.7376, 0.7692], ["Nd", 0.2937, 0.1886, 0.8134], ["O", 0.4969, 0.2038, 0.6516], ["O", 0.5004, 0.5668, 0.904], ["Nd", 0.2434, 0.6062, 0.863], ["O", 0.215, 0.5413, 0.817], ["Nd", 0.2976, 0.4791, 0.9341], ["O", 0.2137, 0.3241, 0.785], ["Nd", 0.4705, 0.3537, 0.8857], ["O", 0.8139, 0.1785, 0.9624], ["Nd", 0.0311, 0.1535, 0.756], ["Nd", 0.066, 0.6612, 0.9297], ["Nd", 0.0679, 0.1008, 0.8721], ["O", 0.8471, 0.1422, 0.7865], ["O", 0.4907, 0.1898, 0.7314], ["Nd", 0.6735, 0.6391, 0.9379], ["O", 0.2456, 0.6358, 0.9098], ["O", 0.1182, 0.7393, 0.6411], ["Nd", 0.4337, 0.8709, 0.9361], ["O", 0.0791, 0.3111, 0.862], ["O", 0.3469, 0.6678, 0.9622], ["Nd", 0.7041, 0.5401, 0.6961], ["O", 0.872, 0.6718, 0.9143], ["O", 0.7825, 0.0258, 0.8418], ["O", 0.3264, 0.6683, 0.6041], ["O", 0.4537, 0.3925, 0.6832], ["O", 0.1378, 0.3158, 0.9631], ["Nd", 0.9136, 0.305, 0.6898], ["Nd", 0.4145, 0.5655, 0.7936], ["Nd", 0.4056, 0.3171, 0.7531], ["O", 0.8737, 0.399, 0.9064], ["Nd", 0.6654, 0.8177, 0.747], ["O", 0.2648, 0.0945, 0.7728], ["O", 0.9135, 0.9185, 0.7518], ["O", 0.6364, 0.7892, 0.7952], ["O", 0.2001, 0.2057, 0.9131], ["O", 0.6141, 0.1609, 0.8464], ["Nd", 0.2628, 0.9891, 0.6308], ["O", 0.0342, 0.9768, 0.6047], ["Nd", 0.2913, 0.0876, 0.9395], ["O", 0.3838, 0.9311, 0.6627], ["Nd", 0.0479, 0.6222, 0.8082], ["O", 0.7315, 0.5175, 0.9707], ["O", 0.9016, 0.4033, 0.8352], ["Nd", 0.4858, 0.8164, 0.635], ["O", 0.0601, 0.0124, 0.963], ["Nd", 0.418, 0.9938, 0.87], ["O", 0.6789, 0.3883, 0.6042], ["O", 0.8475, 0.168, 0.6037], ["Nd", 0.1415, 0.5012, 0.6308], ["Nd", 0.3658, 0.1393, 0.6917], ["O", 0.9742, 0.5017, 0.9629], ["O", 0.1152, 0.7034, 0.8551], ["Nd", 0.8255, 0.2421, 0.8724], ["Nd", 0.7412, 0.3272, 0.9429], ["O", 0.5623, 0.9543, 0.7556], ["O", 0.6944, 0.836, 0.9588], ["O", 0.4736, 0.5681, 0.7486], ["O", 0.1209, 0.5198, 0.7095], ["Nd", 0.3469, 0.9599, 0.7553], ["O", 0.3169, 0.1509, 0.8594], ["O", 0.062, 0.0926, 0.8229], ["O", 0.0034, 0.5335, 0.5989], ["O", 0.66, 0.4545, 0.8593], ["Nd", 0.9621, 0.1202, 0.9404], ["Nd", 0.6769, 0.8771, 0.8763], ["O", 0.5663, 0.1677, 0.7901], ["O", 0.1982, 0.8406, 0.961], ["O", 0.2253, 0.9192, 0.7147], ["O", 0.8791, 0.4435, 0.7766], ["Nd", 0.7197, 0.2181, 0.7522], ["Nd", 0.2008, 0.7447, 0.6834], ["O", 0.4914, 0.0634, 0.9633], ["O", 0.3268, 0.6307, 0.6628], ["O", 0.1558, 0.3296, 0.6057]]}, "definitions": "The barrier for holes is the channel's valence edge less the insulator's, and that for electrons is the insulator's conduction edge less the channel's. By our own rule, the glass's valence edge passes over one filled level for every 20 anions, which in oxides usually puts it 0.2 to 0.7 eV under the highest, and with nitrogen can put it further. Its conduction edge passes over up to as many empty levels that are spread over fewer than ten atoms.", "run_times": ["r²SCAN and HSE06 on the channel's crystal in our DFT code (4 atoms): 11 s on 16 vCPUs (Intel Xeon).", "melt, quench and vibrations of the glass with PET-MAD, 6 runs (95 atoms): 1,860 to 2,078 s each on 4 vCPUs (AMD EPYC).", "r²SCAN relaxation of the glass in our DFT code, 6 runs (95 atoms): 143 to 691 s each on 16 vCPUs (AMD EPYC, Intel Xeon).", "levels of the glass in our DFT code, once with HSE06 and twice with dielectric-dependent PBE0, 6 runs (95 atoms): 255 to 420 s each on 16 vCPUs (AMD EPYC, Intel Xeon).", "melt and quench of the insulator on the channel with PET-MAD, 10 runs (277 atoms): 751 to 1,693 s each on 16 vCPUs (AMD EPYC, Intel Xeon).", "r²SCAN relaxation of the stack in our DFT code, 10 runs (367 atoms): 500 to 1,508 s each on 16 vCPUs (AMD EPYC, Intel Xeon)."]}